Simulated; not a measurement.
{"step": "CH3C(CH2)OH* → CH3C(CH)OH* + H*", "face": "Ru(10-11)", "about": "Part of a network of reactions for the thermal atomic layer deposition of Ru on itself. The slab was cut from the crystal at rev-vdW-DF2's lattice (a = 2.711, c = 4.276 Å), and is 6.5 Å thick, with its lowest 50% of atoms held. In rev-vdW-DF2 its surface energy is 10% above that of the lowest face that was tried, (0001). In rev-vdW-DF2's tests of this slab with Cl, CO and an adatom, a finer k-mesh than the energies' moved an energy of adsorption by up to 0.02 eV (1.0%), a wider cell (where the site was the same) by 0.008 eV (0.4%), and more held layers by 0.09 eV (4.8%), where the percentages are of those energies' mean size.", "method": "Plane-wave PAW DFT in our DFT code. rev-vdW-DF2 made the structures and vibrations, from starts that learned potentials proposed, and r²SCAN+rVV10, optB88-vdW and RPBE are single points on those structures. optB88-vdW is close kin to rev-vdW-DF2, so their agreement shows little, and RPBE has no dispersion, so it binds large fragments too weakly. A star marks what is adsorbed. Each fragment is alone in its cell on a clean face, where a film that grows is crowded and rough. Energies are electronic, with no zero-point energy unless they say so. The slab is Ru56, with its lowest 28 atoms held, in a cell of 0.93 nm² by 25 Å, with a dipole correction. Its k-mesh is 2×2 shifted for structures and 3×3 for energies, which are extrapolated from a Gaussian smearing of 0.2 eV. Each energy had a search for lower electronic states. rev-vdW-DF2's also tested for a magnet, and the other methods have spin only where it found one. Wavenumbers are with the slab held still, so by the reduced mass the stretch of a bond to one of its atoms is too low, by up to about half where that atom is much the lighter. Reactants and products are each at their lowest found, and apart, from runs that aren't among those timed here. Free molecules and solids were relaxed in rev-vdW-DF2 too, in cells and meshes of their own, and each method has one cutoff for them and the slab. Atoms count as bonded within 1.22 times the sum of their covalent radii plus 0.1 Å, and hollows of different stacking aren't told apart.", "search": "The learned potential PET-MAD began 18 scans and 40 guesses with the bonds half made, and refined the lowest, which it also tried at 24 other places. Another learned potential climbed from 32 copies of the lowest tops. DFT tried 4 of the lowest paths, and a lower one may exist. Moves between sites and conformers are taken to be faster than the step. One calculator jumped between all these structures, which is the likely cause of any warning on its trajectory's energy.", "known_errors": ["Against 15 barriers of small molecules on Ru, Rh, Ir and NiAl, derived from measurements (three are those of functionals that match molecular beams, one of them RPBE), the mean absolute error was 0.41 eV (46% of the mean size) in rev-vdW-DF2, 0.50 (55%) in r²SCAN+rVV10, 0.35 (39%) in optB88-vdW and 0.16 (18%) in RPBE. On average rev-vdW-DF2 put the 7 from the gas 0.56 eV (77%) too low, the 5 splittings on the surface 0.29 eV (31%) too low and the 3 recombinations 0.28 eV (22%) too high. In rev-vdW-DF2, 29 differences between them of over 0.2 eV (0.87 on average) were 58% off, and 86% had the right sign. So rev-vdW-DF2 missed our pass mark (0.2 eV and 25%, with differences under 50% off and 85% right in sign). RPBE met it. Trends between faces are barely tested. No measured case had a halogen, a precursor or a large ligand, or was on Mo or a silicide.", "A random 162 steps were searched again on PET-MAD alone, about three times as hard and from another seed. In rev-vdW-DF2 its top was over 0.1 eV lower (about 14% of a typical barrier) in 24, and that much higher in 11. Only 10 of the lower ones were converged saddles that lead to the products, and those were at most 0.5 eV lower.", "As a test of the program alone, VASP made r²SCAN+rVV10 single points on the same structures for 1099 steps of smaller fragments without spin. Its barriers differed from our DFT code's by a mean 0.004 eV (0.6% of their mean size), and by at most 0.03."], "outcome": "The top is a saddle that was converged on DFT's forces, with a negative curvature along its mode. DFT relaxations from its two sides gave the structures before and after it. Those could stop at 0.05 eV/Å, so either may be a shelf and no true minimum.", "top_above_the_reactants_eV": {"rev-vdW-DF2": 0.33, "r²SCAN+rVV10": 0.34, "optB88-vdW": 0.36, "RPBE": 0.36, "range": "0.03 eV, 9% of their mean size (0.03 eV without RPBE)"}, "top_above_the_free_molecule_eV": {"rev-vdW-DF2": -1.42, "r²SCAN+rVV10": -1.71, "optB88-vdW": -1.3, "RPBE": -0.14, "range": "1.57 eV, 137% of their mean size (0.41 eV without RPBE)", "signs": "agree"}, "reaction_energy_eV": {"rev-vdW-DF2": -0.44, "r²SCAN+rVV10": -0.52, "optB88-vdW": -0.34, "RPBE": -0.38, "range": "0.18 eV, 43% of their mean size (0.18 eV without RPBE)", "signs": "agree"}, "rates": {"about": "By transition-state theory, at kT/h over the highest in free energy of the top and the two sides, with no tunnelling, diffusion or count of equivalent paths. Where two fragments meet, a constant is per site, and is to be multiplied by both coverages. The adsorbate's atoms vibrate harmonically on a rigid slab, with imaginary modes and those under 50 cm⁻¹ raised to that, which understates the entropy of what is loosely bound.", "°C": [200, 300, 400], "forward": {"rev-vdW-DF2_zero_point_change_to_the_top_eV": -0.12, "rev-vdW-DF2_prefactor_over_the_top_at_300_°C_per_s": "8.1e+12", "log10_rate_constant_per_s": {"rev-vdW-DF2": [10.6, 11.1, 11.4], "r²SCAN+rVV10": [10.5, 11.0, 11.3], "optB88-vdW": [10.2, 10.8, 11.1], "RPBE": [10.3, 10.8, 11.2], "range": [0.4, 0.3, 0.3], "range_without_RPBE": [0.4, 0.3, 0.3]}}, "backward": {"rev-vdW-DF2_zero_point_change_to_the_top_eV": 0.03, "rev-vdW-DF2_prefactor_over_the_top_at_300_°C_per_s": "8.7e+12", "log10_rate_constant_per_s": {"rev-vdW-DF2": [4.3, 5.8, 6.9], "r²SCAN+rVV10": [3.4, 5.1, 6.3], "optB88-vdW": [5.1, 6.5, 7.5], "RPBE": [4.7, 6.2, 7.2], "range": [1.7, 1.4, 1.2], "range_without_RPBE": [1.7, 1.4, 1.2]}}, "from_the_gas": {"about": "Of an ideal gas that is trapped at every collision, and then either leaves or takes this step, on 15 sites a nm².", "collisions_per_site_and_s_at_10_Pa": [11000.0, 9600.0, 8900.0], "log10_chance_per_collision": {"rev-vdW-DF2": [0.0, 0.0, 0.0], "r²SCAN+rVV10": [0.0, 0.0, 0.0], "optB88-vdW": [0.0, 0.0, 0.0], "RPBE": [-2.8, -3.1, -3.3], "range": [2.8, 3.1, 3.3], "range_without_RPBE": [0.0, 0.0, 0.0]}}}, "in_rev-vdW-DF2": {"apart": {"CH3C(CH2)OH*": "C to 2 Ru; H to 1 Ru; C to 1 Ru; O to 1 Ru", "CH3C(CH)OH*": "C to 3 Ru; C to 1 Ru; O to 1 Ru", "H*": "H to 3 Ru"}, "along_the_path": {"before": {"eV_against_the_top_on_the_structures_mesh": -0.32, "parting_C1–H3_Å": 1.15, "bonded": "C to 2 Ru; H to 1 Ru; C to 1 Ru; O to 1 Ru"}, "top": {"eV_against_the_top_on_the_structures_mesh": 0.0, "parting_C1–H3_Å": 1.6, "bonded": "C to 2 Ru; H to 1 Ru; C to 1 Ru; O to 1 Ru"}, "after": {"eV_against_the_top_on_the_structures_mesh": -0.6, "parting_C1–H3_Å": 2.99, "bonded": "C to 2 Ru; H to 3 Ru; C to 1 Ru; O to 1 Ru"}}, "at_the_top": {"bonds_to_the_slab_Å": {"C1–Ru(s)": [2.08, 2.16], "H3–Ru(s)": [1.67], "C4–Ru(s)": [2.17], "O9–Ru(s)": [2.21]}, "own_bonds_Å": {"C1–C4": 1.43, "C4–C5": 1.5, "C4–O9": 1.45}, "bader_charge_e": -0.35, "bader_charges_e": {"C1": -0.26, "C4": 0.28, "C5": 0.03, "O9": -1.03}, "work_function_eV": {"clean": 5.2, "with_it": 4.4}, "d_band_centre_of_the_bonded_atoms_when_clean_eV": -1.38, "largest_move_of_a_slab_atom_Å": 0.13, "wavenumbers_cm-1": "826i 115 124 159 223 254 291 355 404 471 528 585 621 733 833 958 1012 1028 1117 1150 1352 1370 1427 1431 1796 2912 2978 3023 3030 3452", "structure_Å": "C1 0.00 0.00 1.65; H2 0.94 -0.01 2.22; H3 -0.56 1.50 1.74; C4 -1.02 -0.91 2.06; C5 -0.88 -1.85 3.23; H6 0.14 -2.24 3.28; H7 -1.56 -2.72 3.12; H8 -1.12 -1.33 4.17; O9 -2.36 -0.38 1.94; H10 -3.00 -1.11 2.08; Ru(s) -0.29 1.35 0.10; Ru(s) -0.29 -1.48 0.10; Ru(s) -2.56 -0.08 -0.24"}}, "notes": ["No barrier was sought between the gas and its adsorbed state."], "run_times": ["a search for a fragment's poses with the learned potential PET-MAD (66 atoms): 370 s on 16 vCPUs (Intel Xeon).", "a search for a step's saddles with the learned potential PET-MAD (66 atoms): 209 s on 16 vCPUs (Intel Xeon).", "rev-vdW-DF2 search for a saddle and its ends in our DFT code, with the learned potential PET-MAD choosing the steps, 2 runs (66 atoms): 269 to 531 s each on 16 vCPUs (AMD EPYC).", "rev-vdW-DF2 relaxation of a slab in our DFT code (56 atoms): 27 s on 16 vCPUs (AMD EPYC).", "rev-vdW-DF2 single point on a slab in our DFT code, with a search for lower electronic states, 3 runs (56 to 66 atoms): 19 to 823 s each on 16 vCPUs (AMD EPYC, Intel Xeon).", "r²SCAN+rVV10 single point on a slab in our DFT code, with a search for lower electronic states, 2 runs (56 to 66 atoms): 107 to 161 s each on 16 vCPUs (AMD EPYC).", "optB88-vdW single point on a slab in our DFT code, with a search for lower electronic states, 2 runs (56 to 66 atoms): 36 to 68 s each on 16 vCPUs (AMD EPYC, Intel Xeon).", "RPBE single point on a slab in our DFT code, with a search for lower electronic states, 2 runs (56 to 66 atoms): 29 to 116 s each on 16 vCPUs (AMD EPYC, Intel Xeon).", "searches for saddles and their ends with a learned potential, and not DFT (66 atoms): 6 s on one shared H100.", "rev-vdW-DF2 force constants of an adsorbate by finite differences in our DFT code, 2 runs (66 atoms): 392 to 414 s each on 16 vCPUs (AMD EPYC)."]}